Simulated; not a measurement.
{"formula": "Ca3Sc2Si3O12", "space_group": "Ia-3d", "property": "lattice thermal conductivity", "of": {"temperature_K": 600}, "method": {"name": "the phonons' Boltzmann equation with three-phonon, four-phonon and isotope scattering, and wave-like tunnelling between branches, on forces from r²SCAN", "program": "The DFT code, phono3py 4.13 and FourPhonon 1.3, with our own scripts for the force constants", "known_error": "Our test against measurement left out runs that failed such a check."}, "notes": ["Wavevectors q are in the reciprocal axes of the conventional cell.", "The remaining notes are on the crystal's structure and ground state.", "The gap in r²SCAN is typically 20 to 30% too narrow, by our tests."], "caution": "Some of these results are doubtful; see the notes after them.", "values": {"conductivity_W_per_m_K": null}, "structure": {"cell": {"a": 12.242}, "sites": [["Ca", "24c", 0.125, 0, 0.25], ["Sc", "16a", 0, 0, 0], ["Si", "24d", 0.375, 0, 0.25], ["O", "96h", 0.0402, 0.0504, 0.6586]], "relaxed_in": "r²SCAN", "starting_structure": "a measured one from the Crystallography Open Database"}, "ground_state": {"method": "r²SCAN", "program": "dft", "energy_above_hull_meV_per_atom": 0, "magnetic_order": "none"}, "notes_on_the_results": {"notes": ["The conductivity isn't settled, since the mesh of phonons is too coarse for it.", "The solution itself came to 3.26 W/(m K), as a mean over directions. That and the figures below may be far off, and count as no values. The force constants were fitted to the forces in 18 randomly displaced supercells, with Born charges found by perturbation theory with r²SCAN.", "The heat capacity is 3.23 MJ/(m³ K). In displacements as large as classical thermal motion's, the cubic forces are 19% of the harmonic ones. The strongest bonds set that figure, which says little of a loosely held atom. Over all the modes, most of which carry little heat, the phonons' widths are on average 2.5% of their frequencies. Four-phonon collisions make 9% of the scattering of those that carry the heat.", "Half of the heat is carried by phonons below 78 cm⁻¹, and nine tenths below 257, in a spectrum that reaches 995 and whose widest gap runs from 626 to 813. Half is carried by free paths of over 16 nm, in modes that hold 0.51% of the heat capacity. Half is carried by phonons that are faster than 4.4 km/s, and half by those that live longer than 2.9 ps. These medians follow whichever modes still carry the heat, so more scattering can raise them.", "By frequency, in steps of 50 cm⁻¹ from zero, the shares of the heat are 23, 36, 21, 5, 5, 2, 2 and 2%, with 5% above 400. By branch, counted from the lowest at each wavevector, the first 6 carry 25, 21, 21, 2, 3 and 1%, and the other 234 together 27%.", "These are the 8 modes with the largest shares of the heat on this mesh of 125 wavevectors, each with its number of equivalent wavevectors, its frequency, speed and lifetime, and their joint share: branch 1 at q = (1/5, 1/5, 0), ×12, 35 cm⁻¹, 4.4 km/s, 14 ps, 10.6%; branch 3 at q = (1/5, 1/5, 0), ×12, 64 cm⁻¹, 8.1 km/s, 3.5 ps, 9.1%; branch 3 at q = (2/5, 1/5, 1/5), ×24, 108 cm⁻¹, 7.1 km/s, 2.5 ps, 7.4%; branch 2 at q = (1/5, 1/5, 0), ×12, 40 cm⁻¹, 5.1 km/s, 6.9 ps, 7.2%; branch 1 at q = (2/5, 1/5, 1/5), ×24, 62 cm⁻¹, 4.5 km/s, 4.7 ps, 5.5%; branch 2 at q = (2/5, 1/5, 1/5), ×24, 65 cm⁻¹, 4.7 km/s, 3.9 ps, 5.1%; branch 3 at q = (2/5, 0, 0), ×6, 94 cm⁻¹, 8.0 km/s, 2.9 ps, 3.1%; branch 1 at q = (3/5, 1/5, 0), ×24, 74 cm⁻¹, 3.9 km/s, 3.7 ps, 3.0%. The modes nearest Γ also stand for the longer waves that the mesh misses, so their shares, and those of the lowest frequencies, depend on the mesh.", "It would be 6% higher without four-phonon scattering, 7% higher with one isotope of each element, and 1% higher by relaxation times. Tunnelling between modes gives 40% of it, or 1.3 W/(m K), which is left out of the shares of the heat above. Our own correction for the longest sound waves, which phono3py's mesh samples poorly, gives 10% of the conductivity. In grains of 100 nm, whose walls scatter every phonon, it is 2.92 W/(m K), or 90% as much. Of the heat in those grains, tunnelling aside, half is carried below 92 cm⁻¹ and nine tenths below 302, and the lowest three branches carry 61%. Tunnelling isn't calculated again for the mean values without four-phonon scattering, with one isotope of each element and in grains, but is held at 1.3 W/(m K).", "By the fitted force constants, the lowest optical mode at Γ is 119 cm⁻¹, with 52% of its kinetic energy on Ca, 25% on Sc and 17% on O; and the lowest mode of the waves that double the cell, at N, is 83 cm⁻¹, moving the atoms mostly across the wavevector, with 35% of its kinetic energy on O, 29% on Ca, 21% on Sc and 15% on Si.", "A separate calculation of its harmonic spectrum, by frozen waves, found no imaginary mode at its own wavevectors."]}, "run_times": {"this_property": ["Drawing of randomly displaced supercells: 6 s on 4 vCPUs (AMD EPYC).", "r²SCAN single point, 22 runs: from 29 s (320 atoms, 1 k-point) to 2.1 min (400 atoms, 2 k-points) on 16 vCPUs, summing to 23 min.", "r²SCAN DFPT permittivity and Born charges with their ground state (80 atoms, 3×3×3 k-mesh, further k-points of its own for the field's response): 65 s on 16 vCPUs (AMD EPYC).", "phono3py and FourPhonon, phonon Boltzmann transport with three-phonon scattering and randomly sampled four-phonon processes, after a fit of force constants to given forces (80 atoms, 125 three-phonon q-points): 11 min on 32 vCPUs (Intel Xeon).", "Together these used 12 vCPU-hours."]}}